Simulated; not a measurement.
{"formula": "SrCd2Cl6", "space_group": "P-31m", "property": "band gap", "method": {"name": "HSE06, without phonons or spin–orbit coupling, but for the values that name the coupling", "program": "dft"}, "notes": ["HSE06's band edges were sought on its k-mesh, at points where the ground state's bands lie at or near their edges, and where its own levels pointed to a narrower gap. So a place that symmetry doesn't fix is usually taken from those bands, and is only rough.", "Coordinates of k are in the reciprocal axes of the conventional cell."], "structure": {"cell": {"a": 6.706, "c": 6.243}, "sites": [["Sr", "1a", 0, 0, 0], ["Cd", "2d", "1/3", "2/3", 0.5], ["Cl", "6k", 0.3565, 0, 0.2619]], "relaxed_in": "r²SCAN+rVV10", "starting_structure": "a calculated one from the Alexandria database"}, "values": {"band_gap_eV": 5.3, "gap_type": "indirect", "valence_top_at": "near k = (0.67, −0.33, 0.07)", "conduction_bottom_at": "Γ", "least_direct_gap_eV": 5.52, "least_direct_gap_at": "Γ", "band_gap_with_spin_orbit_eV": 5.3}, "ground_state": {"method": "r²SCAN+rVV10", "program": "dft", "energy_above_hull_meV_per_atom": 26, "band_gap_eV": 4.54, "magnetic_order": "none"}, "notes_on_the_results": {"notes": ["Spin–orbit coupling doesn't change the gap in r²SCAN on this structure, and so is taken not to change HSE06's."], "on_the_method": {"known_error": "In our tests on ten ionic halides to which it gave 4 to 6 eV, HSE06 was 1.1 to 2.6 eV narrower than the measured band gap."}}, "run_times": {"this_property": ["HSE06 single point with band energies (9 atoms, 3×3×3 k-mesh, bands at 5 k-points): 11 s on 16 vCPUs (Intel Xeon 6975P-C).", "r²SCAN single point, 2 runs (9 atoms): 7 s (4×4×4 k-mesh) and 12 s (192 k-points) on 4 vCPUs (Intel Xeon 6975P-C).", "r²SCAN single point with band energies, 2 runs (9 atoms, 4×4×4 k-mesh): 7 s (bands at 9 k-points) and 14 s (bands at 49 k-points) on 4 vCPUs (Intel Xeon 6975P-C).", "r²SCAN+SOC single point with band energies (9 atoms, 4×4×4 k-mesh, with a search for the band edges over many further k-points): 16 s on 16 vCPUs (Intel Xeon).", "Together these used 9.9 vCPU-minutes.", "Of these, the runs added for a study of the band edges with spin–orbit coupling (methods run: r²SCAN, r²SCAN+SOC) used 6.9 vCPU-minutes.", "A calculation may also rest on runs that weren't added for it."]}}